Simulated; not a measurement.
{"formula": "KIrBeH6", "space_group": "P312", "property": "refractive index and optical absorption", "method": {"name": "r²SCAN by independent particles, moved to HSE06's gap, without excitons, local fields, phonons or spin–orbit coupling", "program": "dft", "known_error": "In our tests on 54 crystals with direct gaps over 1.2 eV, it missed the refractive index measured below the gap by 3% on average, while Abbe numbers were about a quarter too high, and absorption near the edge was often only half the measured."}, "notes": ["If p, d or f levels of Ir form a band edge, spin–orbit coupling mixes them, which can brighten a weak or forbidden transition, though not one that parity forbids, and can shrink the spread between polarisations.", "If this gap lies between the filled and the empty d levels of Ir, excitations within that shell can absorb light far below it.", "The onsets share the error of HSE06's gap. In our tests on nine compounds of Pd, Pt or Ir without moments, none an oxide, fluoride or chloride, HSE06 missed the measured gap by 0.3 eV on average, either way.", "Coordinates of k are in the reciprocal axes of the conventional cell.", "The remaining notes are on the crystal's structure and ground state.", "The gap in r²SCAN is typically 20 to 30% too narrow, by our tests.", "With spin–orbit coupling a gap in r²SCAN is usually too narrow, so it needn't be nearer the real one than the gap without."], "caution": "Some of these results are doubtful; see the notes after them.", "structure": {"cell": {"a": 4.317, "c": 5.855}, "sites": [["K", "1a", 0, 0, 0], ["Ir", "1d", "1/3", "2/3", 0.5], ["Be", "1f", "2/3", "1/3", 0.5], ["H", "6l", 0.0144, 0.3562, 0.3383]], "relaxed_in": "r²SCAN", "starting_structure": "a calculated one from the Alexandria database"}, "values": {"refractive_index_at_long_wavelengths": 1.94, "electronic_permittivity": 3.78, "refractive_index_at_589_nm": 1.99, "refractive_index_at_589_nm_by_polarisation": {"across c": 2.06, "along c": 1.86}, "birefringence_at_long_wavelengths": 0.17, "birefringence_at_589_nm": 0.196, "abbe_number": 27, "onset_of_direct_absorption_at_1_per_μm_eV": 4.31, "onset_above_band_gap_eV": 0.87, "onset_of_direct_absorption_at_10_per_μm_eV": 4.84, "direct_absorption_at_589_nm_per_μm": 0, "efficiency_of_an_ideal_solar_cell_0.5_μm_thick_by_direct_absorption_percent": 0.0}, "ground_state": {"method": "r²SCAN", "program": "dft", "energy_above_hull_meV_per_atom": 40, "magnetic_order": "none"}, "notes_on_the_results": {"notes": ["Every transition is moved up by 0.95 eV, which makes the least direct gap 4.17 eV, as in HSE06. The band gap in HSE06 is 3.44 eV, and without phonons nothing is absorbed between the two.", "The transition across r²SCAN's least direct gap, at a point near k = (0.33, 0.33, 0.4), is weak: its Kane energy 2|p|²/m is 0.01 eV, as a mean over polarisations (0.00 across c and 0.04 along c). The first transition at that point whose mean Kane energy is 1 eV or more lies 1.01 eV higher.", "Some polarisation reaches 1 per μm at 4.29 eV, and at 4.58 eV all of them do, a spread of 0.29 eV. By axis, it is first reached at 4.29 eV across c and 4.58 eV along c.", "Up to 11 eV, the mean ε₂, smoothed by 0.1 eV, has peaks of 4.9 at 6.9 eV and 7.2 at 8.4 eV.", "Spin–orbit coupling, which is left out, narrows the least direct gap by 0.42 eV, and may move the onsets by as much."]}, "run_times": {"this_property": ["HSE06 single point with band energies (9 atoms, 108 k-points, bands at 4 k-points): 10 s on 16 vCPUs (Intel Xeon).", "r²SCAN single point with independent-particle optics (9 atoms, 245 k-points, 46 bands, k·p interpolation between the k-points): 14 s on 4 vCPUs (Intel Xeon).", "r²SCAN single point with independent-particle optics (9 atoms, 245 k-points, 1 k-point for the optics, 19 empty bands): 6 s on 4 vCPUs (Intel Xeon).", "Together these used 4.0 vCPU-minutes."]}}